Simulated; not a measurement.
{"formula": "MnVS4", "space_group": "P2/m", "property": "electric field gradients and quadrupole couplings", "method": {"name": "r²SCAN+rVV10", "program": "dft", "known_error": "In our tests on 74 crystals, none a known magnet or with a U, 83 quadrupole couplings lay typically 10% from the measured ones, but small ones can be far off, and in four salts with nearly degenerate d orbitals Fe's Mössbauer splittings were mostly 1.6 to 3 times too large."}, "notes": ["The gradients are for atoms at rest. Vzz is the tensor's principal value of largest size. A coupling is the size of eQVzz/h, for the isotope's tabulated quadrupole moment Q (Stone, IAEA, INDC(NDS)-0833, 2021). A site's number counts its element's sites in the structure's order.", "The gradients are those of the magnetic state, whose order, uneven filling of the orbitals or slight distortion can give a site a gradient or an asymmetry that the structure's symmetry forbids. Where it makes a site's atoms differ, the largest is given. An NQR line leaves out the hyperfine field of that order, which would split it.", "The remaining notes are on the crystal's structure and ground state.", "Without a U, r²SCAN+rVV10 can turn an insulating sulfide or selenide with moments into a metal, as r²SCAN did GaV₄S₈ in our tests, though most such metals had no gap in HSE06 either.", "r²SCAN+rVV10 can give a metal moments that are too large, or that the real one lacks, and can choose the wrong order."], "caution": "Some of these results are doubtful; see the notes after them.", "values": {"sites": {"Mn": {"Vzz_1e21_V_per_m2": 1.98, "asymmetry": 0.03, "isotope": "55Mn", "quadrupole_coupling_size_MHz": 15.8, "highest_NQR_line_MHz": 4.74}, "V": {"Vzz_1e21_V_per_m2": 4.34, "asymmetry": 0.39, "Vzz_axis": "along b", "isotope": "51V", "quadrupole_coupling_size_MHz": 5.45, "highest_NQR_line_MHz": 1.15}, "S1": {"Vzz_1e21_V_per_m2": 5.97, "asymmetry": 0.54, "isotope": "33S", "quadrupole_coupling_size_MHz": 10.0, "highest_NQR_line_MHz": 5.25}, "S2": {"Vzz_1e21_V_per_m2": -6.25, "asymmetry": 0.41, "isotope": "33S", "quadrupole_coupling_size_MHz": 10.5, "highest_NQR_line_MHz": 5.39}}}, "structure": {"cell": {"a": 5.841, "b": 3.302, "c": 5.586, "beta": 89.76}, "sites": [["Mn", "1a", 0, 0, 0], ["V", "1e", 0.5, 0.5, 0], ["S", "2m", 0.3303, 0, 0.7558], ["S", "2n", 0.164, 0.5, 0.2398]], "relaxed_in": "r²SCAN+rVV10", "starting_structure": "a calculated one from the Alexandria database"}, "ground_state": {"method": "r²SCAN+rVV10", "program": "dft", "energy_above_hull_meV_per_atom": 32, "magnetic_order": "ferromagnetic", "kind_of_order_is_decided_in_this_method": false}, "notes_on_the_results": {"notes": ["By Löwdin's projections, V's d orbitals hold 3.67 electrons, and dxy + dx²−y² − (dxz + dyz)/2 − dz² is +0.20, with z along the axis of Vzz. These counts move charge from anions to cations, so they compare only between sites with like neighbours, and to about 0.03 electron. A positive imbalance makes Vzz more positive, but uneven p orbitals, which aren't counted, often outweigh it.", "At Mn, S1 and S2, a coarser mesh of k-points may change the gradient by up to a quarter, or by 0.04 × 10²¹ V/m² where it is small.", "The remaining notes are on the crystal's structure and ground state.", "The crystal's relaxation moved far from the starting structure.", "The magnetic order is undecided, since the lowest states are too close to rank with confidence."]}, "run_times": {"this_property": ["r²SCAN+rVV10 single point with electric field gradients, 2 runs (6 atoms, spin-polarised): 56 s (1,728 k-points) and 1.9 min (3,584 k-points) on 16 vCPUs (Intel Xeon).", "r²SCAN+rVV10 single point (6 atoms, 792 k-points, spin-polarised): 18 s on 16 vCPUs (AMD EPYC).", "Together these used 51 vCPU-minutes."]}}